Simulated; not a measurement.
{"formula": "Zr2I3Cl3", "space_group": "Amm2", "property": "orbital make-up of the electronic states", "method": {"name": "r²SCAN+rVV10, with Löwdin's projections of the states", "program": "our DFT code", "known_error": "In our tests on 61 crystals, our DFT code and VASP agreed within 0.05 eV on a centre and 1 point on a share nine times in ten, but another choice of orbitals often changes a share by 10 to 60% of itself, and typically moves a centre by 0.1 eV, or by 0.3 for an early metal's d and 0.7 for a metal's p."}, "notes": ["Our DFT code projects the states on free atoms' orbitals, made orthogonal by Löwdin's method, and our own script averages over energy, so counts and shares are approximate.", "A shell's centre is the mean energy of the middle 80% of its filled states, over all its element's atoms, and its marks are the means around their 10% and 90% points. Its count includes its share of the bonds, so a formally empty shell has one too.", "Energies are from the valence-band top, and states are counted down to −17 eV. A shell may have gaps between its marks, so its centre is a mean and needn't be a level. Weight in a distant band can pull a mark far out, and the centre too.", "The shares of the highest filled and the lowest empty state are means over any states that are degenerate with them. Those within 0.3 eV can differ, since a flatter band nearby can outweigh that state.", "The rest of the states lies in shells that aren't named, such as most elements' outer s, or in no orbital, as between the atoms. Most metals' empty p shells aren't projected on, so their neighbours' counts and shares take in part of that weight.", "These states are calculated without spin–orbit coupling, which would split I 5p."], "caution": "The crystal's structure or ground state is in some doubt; see the notes after the results.", "structure": {"cell": {"a": 6.266, "b": 12.108, "c": 7.12}, "sites": [["Zr", "4c", 0.2586, 0, 0], ["I", "2a", 0, 0, 0.3406], ["I", "4e", 0.5, 0.1814, 0.1481], ["Cl", "2b", 0.5, 0, 0.7101], ["Cl", "4d", 0, 0.139, 0.8456]], "relaxed_in": "r²SCAN+rVV10", "starting_structure": "a calculated one from the Open Quantum Materials Database"}, "values": {"filled_shells": {"Zr 4d": {"electrons_per_atom": 2.6, "centre_eV": -3.88, "lower_mark_eV": -7.1, "upper_mark_eV": -0.6}, "I 5p": {"electrons_per_atom": 5.2, "centre_eV": -3.88, "lower_mark_eV": -5.3, "upper_mark_eV": -2.7}, "Cl 3p": {"electrons_per_atom": 5.4, "centre_eV": -5.28, "lower_mark_eV": -6.2, "upper_mark_eV": -3.8}}, "shares_within_0.3_eV_of_the_valence_band_top_percent": {"Zr 4d": 81, "I 5p": 11, "Cl 3p": 5, "the rest": 3}, "shares_within_0.3_eV_of_the_conduction_band_bottom_percent": {"Zr 4d": 77, "I 5p": 11, "Cl 3p": 7, "the rest": 5}, "shares_of_the_highest_filled_state_percent": {"Zr 4d": 82, "I 5p": 12, "Cl 3p": 3, "the rest": 3}, "shares_of_the_lowest_empty_state_percent": {"Zr 4d": 74, "Cl 3p": 10, "I 5p": 9, "the rest": 7}}, "ground_state": {"method": "r²SCAN+rVV10", "program": "our DFT code", "energy_above_hull_meV_per_atom": 22, "magnetic_order": "none"}, "notes_on_the_results": {"notes": ["The remaining notes are on the crystal's structure and ground state.", "In r²SCAN+rVV10, a gap as narrow as this crystal's is often half the real one, or less."]}, "run_times": {"this_property": ["Our DFT code, r²SCAN+rVV10 single point with density of states (8 atoms, 5×5×5 k-mesh, 9×9×9 k-mesh for the density of states): 49 s on 16 vCPUs (Intel Xeon)."]}}